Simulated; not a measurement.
{"formula": "Pb6B10O21", "space_group": "P-1", "property": "point defect", "of": {"defect": "Tl on Pb's site", "site": ["Pb", "2i", 0.3438, 0.1433, 0.6986]}, "method": {"name": "r²SCAN supercell at one k-point, searched from several starting structures in PBEsol, corrected for its size, and set against HSE06's band edges", "program": "VASP 6.6.1, with our DFT code for the band edges and the permittivity, and pydefect 0.10.1 for the correction", "known_error": "Twenty-four acceptors' levels were 0.26 eV from measured ones on average, and mostly too deep; formation energies were 0.5 eV off for Schottky and Frenkel pairs, nearly all in halides, and a like calculation of neutral oxygen vacancies was 0.8 eV off."}, "notes": ["Spin–orbit coupling is left out, and could move a level in the 6p shell of Tl by half an eV or more, though hardly one in its 6s shell.", "Only the nearest neighbours are listed, so longer bonds may be left out. In such a compound of Pb, HSE06's gap may be too wide as well as too narrow, and the levels' depths err with it. The edges' error also passes into the formation energies of charged states, and of those with a shallow or localised carrier.", "The remaining notes are on the crystal's structure and ground state.", "The gap in r²SCAN is typically 20 to 30% too narrow, by our tests.", "With spin–orbit coupling a gap in r²SCAN is usually too narrow, so it needn't be nearer the real one than the gap without."], "structure": {"cell": {"a": 6.848, "b": 7.007, "c": 11.185, "alpha": 82.92, "beta": 78.3, "gamma": 61.16}, "sites": [["Pb", "2i", 0.0344, 0.7608, 0.5898], ["Pb", "2i", 0.241, 0.2638, 0.064], ["Pb", "2i", 0.3438, 0.1433, 0.6986], ["B", "2i", 0.1674, 0.5344, 0.2979], ["B", "2i", 0.2179, 0.869, 0.9451], ["B", "2i", 0.2768, 0.8255, 0.2415], ["B", "2i", 0.4444, 0.5672, 0.796], ["B", "2i", 0.4727, 0.3291, 0.4272], ["O", "1a", 0, 0, 0], ["O", "2i", 0.0312, 0.4816, 0.7112], ["O", "2i", 0.1135, 0.7674, 0.2938], ["O", "2i", 0.2328, 0.0375, 0.2379], ["O", "2i", 0.2455, 0.4286, 0.4179], ["O", "2i", 0.2604, 0.6828, 0.8919], ["O", "2i", 0.3519, 0.4227, 0.2002], ["O", "2i", 0.3717, 0.6641, 0.6739], ["O", "2i", 0.3737, 0.9359, 0.9455], ["O", "2i", 0.4475, 0.7778, 0.471], ["O", "2i", 0.4989, 0.6697, 0.2001]], "relaxed_in": "r²SCAN", "starting_structure": "a measured one from the Crystallography Open Database"}, "values": {"host_band_gap_eV": 4.36, "stable_charges": [1, -1], "transition_levels": [{"charges": "+1/-1", "above_valence_band_eV": 1.25, "below_conduction_band_eV": 3.11}], "formation_energy_with_fermi_level_at_valence_band_top_eV": {"+1": -0.28, "0": 1.11, "-1": 2.22}, "formation_energy_with_fermi_level_in_mid_gap_eV": 0.04, "growth_for_these_energies": {"favours_the_defect": "most", "chemical_potentials_from_elements_at_0_K_eV": {"Tl": -0.76, "Pb": -1.54}, "in_equilibrium_with": ["O₂ gas at 1000 K and 1 bar", "solid Pb₂B₂O₅ from the Materials Project", "solid PbB₄O₇ from the Materials Project", "solid Tl₂B₄O₇ from the Materials Project"]}, "capture_of_a_carrier": {"charge_before": 0, "captures": "electron", "zero_phonon_line_eV": 3.25, "relaxation_energy_eV": 1.28, "mean_phonon_energy_meV": 59, "huang_rhys_factor": null, "classical_barrier_to_nonradiative_capture_eV": 0.75, "emission_peak_if_radiative_eV": 1.96, "emission_width_at_300_K_eV": 0.72}}, "ground_state": {"method": "r²SCAN", "program": "our DFT code", "energy_above_hull_meV_per_atom": 1, "magnetic_order": "none"}, "notes_on_the_results": {"notes": ["Charges from +1 to −1 were calculated, in a supercell of 111 atoms whose images lie 11.9 Å apart. There, at one mean-value k-point, away from Γ, VASP relaxed eleven defect structures with PBEsol, and then, with r²SCAN, the best at each charge that the defect held. A relaxation stops, often at its first step in the second functional, once it is predicted to gain under 4 meV more in the first or 8 meV in the second, and that gain is counted. One that runs out of steps may have up to 50 meV left. The size correction (after Kumagai and Oba) uses a static permittivity taken as 10.6 to 19.3 by axis. In our DFT code's perturbation theory with r²SCAN a polar vibration is too near zero in frequency to fix the permittivity, and that vibration is taken as real and very soft. Of three sites it is on the one that is lowest at a charge of −1, by 0.10 and 0.29 eV in PBEsol. Its other charges were started only there, and on another site its levels may differ.", "Aligned by the mean electrostatic potential, HSE06's valence-band top lies 0.52 eV below r²SCAN's, and its conduction-band bottom 0.23 eV above r²SCAN's, whose gap is 3.62 eV with the supercell's settings. These values leave out spin–orbit coupling, which narrows the ground state's gap by 0.22 eV. Unless it is said below, a deep level stays put while those edges move, so its depth changes by that edge's shift.", "The level (+1/−1) takes more than one electron at once (negative U), and there the charge 0 lies 0.14 eV higher.", "At a charge of −1, it has 5 O at 2.50 to 2.94 Å, where Pb had 5 O at 2.30 to 2.87 Å. At a charge of +1, it has 5 O at 2.12 to 2.66 Å, where Pb had 4 O at 2.30 to 2.75 Å, and one O atom has moved 0.8 Å towards the defect's site.", "These energies put the crystal 1 meV per atom above its competing phases of other formulas, which is within the functional's error, so it is taken as level with them, which narrows the chemical potentials' range or fixes them.", "At a charge of 0 the defect can capture an electron from the conduction-band bottom, which frees 3.25 eV. The atoms then move, by 8.2 amu^½ Å in mass-weighted distance, and give 1.28 eV to phonons, so the emission peaks at 1.96 eV. Of that relaxation, 0.35 eV is the correction for the cell's size, mostly for the ions' polarisation beyond it. The motion and its forces are only those within the cell. By the forces that set off that motion, the phonons' mean energy is 59 meV, and so the Huang–Rhys factor is 22. That makes the band 0.65 eV wide at half its height in the cold, and 0.72 eV at 300 K. The two states' parabolas cross 0.75 eV up, which is the classical barrier to capture without light. Any error in HSE06's gap passes into these energies. This capture is at the level (0/−1), 1.11 eV above the valence-band top and 3.25 eV below the conduction-band bottom. That isn't among the levels above, since the state at a charge of 0 misses being stable by 0.14 eV where it comes nearest. In that state, with one unpaired electron and 72% of the atoms' spin on one Tl and two O, it has 5 O at 2.31 to 2.75 Å, where Pb had 4 O at 2.30 to 2.75 Å. Stiff modes rule the phonons' mean energy, and far softer ones the atoms' motion, so that Huang–Rhys factor can't be trusted. The electron is taken from its band's edge, though by this method it first traps itself in this crystal, by 0.71 eV, which would lower the zero-phonon line by as much. In our tests in GaN, this method's emission peaks were 0.15 to 0.9 eV too low.", "O₂ is taken as no richer than at 1000 K and 1 bar, and all else is at 0 K. With the Fermi level less than 0.28 eV above the valence-band top, or less than 2.14 eV below the conduction-band bottom, its energy is below zero, so it would form until it had pushed the Fermi level back."]}, "run_times": {"this_property": ["Our DFT code, r²SCAN single point (37 atoms, 24 k-points): 6 s on 16 vCPUs (AMD EPYC).", "Our DFT code, HSE06 single point with band energies (37 atoms, 18 k-points, bands at 3 k-points): 3.5 min on 16 vCPUs (AMD EPYC).", "Our DFT code, r²SCAN single point with band energies (37 atoms, 48 k-points, bands at 4 k-points): 16 s on 16 vCPUs (AMD EPYC).", "Our DFT code, r²SCAN DFPT Γ-point phonons, permittivity and Born charges with their ground state (37 atoms, 24 k-points, further k-points of its own for the field's response): 2.1 min on 16 vCPUs (Intel Xeon).", "pydefect, finite-size charge corrections, 12 runs: 2 to 3 s each on 4 vCPUs (AMD EPYC), summing to 26 s.", "Its runs, timed or not, include those on the perfect crystal, and any on an element, but not those behind its hull of competing phases."]}}